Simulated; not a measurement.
{"formula": "Mg3Ni3PdO8", "space_group": "R-3m", "property": "magnetic ground state among collinear orders", "method": {"name": "r²SCAN+U (U = 2.4 eV on Ni)", "program": "dft", "known_error": "On oxides and halides with a U in our tests, it told rightly whether a magnet has a net moment or is an antiferromagnet in 158 of 184, missed measured ordered moments by 0.3 μB on average, and gave an order to 10 of 11 that really have none. Its competing phases and elements may have used one too. Put on one zero, their energies agreed within 0.13 meV per atom in nine of ten, but about one magnetic run in fifty ended in another state."}, "notes": ["The moments are spins alone, and a site's is that within a sphere whose radius is about 0.4 of its atom's shortest bond.", "A label such as O1 counts that element's sites, in the structure's order.", "In our tests on oxides of divalent Mn or Ni, the gap in r²SCAN with a U was mostly too narrow, by up to 1.8 eV."], "caution": "Some of these results are doubtful; see the notes after them.", "values": {"magnetic_order": "antiferromagnetic", "kind_of_order_is_decided_in_this_method": true, "net_moment_μB_per_formula_unit": 0.0, "site_moments_μB": {"Ni": [1.71, -1.71], "O1": [0.12, -0.12], "O2": [0.08, -0.08]}, "list_of_orders": [{"order": "the ground state's order (spins opposed in none of the Ni–Ni pairs at 2.98 Å, all at 5.14 Å and none at 5.16 Å)", "energy_meV_per_magnetic_atom": -1.9}, {"order": "parallel spins", "energy_meV_per_magnetic_atom": 0}, {"order": "spins opposed in 1/3 of the Ni–Ni pairs at 2.98 Å, 1/3 at 5.14 Å and 2/3 at 5.16 Å", "energy_meV_per_magnetic_atom": 0.4}, {"order": "spins opposed in 2/3 of the Ni–Ni pairs at 2.98 Å, 1/3 at 5.14 Å and 1/3 at 5.16 Å", "energy_meV_per_magnetic_atom": 3.0}]}, "structure": {"cell": {"a": 5.961, "c": 14.516}, "sites": [["Mg", "9d", 0.5, 0, 0.5], ["Ni", "9e", 0.5, 0, 0], ["Pd", "3a", 0, 0, 0], ["O", "6c", 0, 0, 0.2485], ["O", "18h", 0.1581, 0.8419, 0.0791]], "relaxed_in": "r²SCAN+U (U = 2.4 eV on Ni)", "starting_structure": "a calculated one from the Alexandria database"}, "ground_state": {"method": "r²SCAN+U", "program": "dft", "energy_above_hull_meV_per_atom": 10}, "notes_on_the_results": {"notes": ["By their coarse meshes of k-points, the list's energies can be several meV off.", "Spins are parallel out to 2.98 Å, and opposed in all of the Ni–Ni pairs at 5.14 Å and in none at 5.16 Å. The spins form alternating (001) layers, 4.8 Å apart.", "This is the lowest state found from eight collinear starts. The list's distances and energies, per Ni, are from rougher runs with fewer k-points, on the structure relaxed from parallel spins. With the full k-points, and relaxed only where that promised a gain, this state lies 1.9 meV per Ni below parallel spins. Relaxing this order promised next to no gain, so its structure is the one to which the parallel start relaxed. The list leaves out further states, from +3.8 up."]}}